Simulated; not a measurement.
{"material": "amorphous HfO₂ on InP", "family": "amorphous insulators on silicon, germanium and other cubic channels", "design": {"channel": "InP", "host": "Hf", "guest": null, "share": 0.5, "nitrogen": 0}, "what": "one periodic stack of amorphous HfO₂ and InP(001), with two interfaces", "formula": "Hf46In48O104P40", "method": "A stack is periodic, with two abrupt interfaces on InP(001), and has no native oxide, interlayer, hydrogen or fixed charge. Both of the channel's faces end in In. The insulator has just enough extra anions to take the electrons of the faces' cut bonds. The insulator was melted and quenched between the faces by the learned potential PET-MAD, with every mass set to 25 u, under restraints that keep the channel whole, its back bonds free of anions, the anions apart and the film unpolarised. Then r²SCAN relaxed it for up to about eight steps at one k-point, with the channel's inner planes held, and lined up the two sides by the potentials at their atoms. The insulator's edges are medians over 6 cells of the glass alone, which PET-MAD quenched and r²SCAN relaxed. They are from PBE0 with 1/ε∞ of exact exchange, in one snapshot of PET-MAD's zero-point and 300 K vibrations. The channel's edges are HSE06's at r²SCAN's lattice, with the valence edge raised as spin–orbit coupling raises r²SCAN's. The code is our DFT code, but for the channel's lattice and spin–orbit shift and the glass's ε∞, which are VASP's.", "check_against_measurements": {"summary": "This method failed its check, against internal photoemission from one group on 12 channels and photoemission from seven groups on silicon. Between channels, a change in the insulator's conduction edge over the channel's valence edge was 0.68 eV off (root mean square), where 0.5 was allowed and predicting no change gives 0.70. A change of insulator was 0.69 eV off for electrons, against 0.64, and 0.87 for holes, against 0.92. Without silica, both were about twice as far off as predicting no change. Against internal photoemission, the conduction edges of insulators other than silica lay 0.5 eV too low on silicon, on average, and 0.5 eV too high on germanium. Barriers for holes were 0.7 eV too high on average, and Al₂O₃'s and HfO₂'s on silicon 0.9 to 2.3 eV too high. Nine of the alloy channels weren't compared, SiGe among them. The channel's gap, which the barrier for electrons subtracts, is unchecked, as are the density, the permittivity and the bonds.", "properties": {}}, "caveats": ["The potential feels no long-range field, and it sets where the ions near the interface end up, and so the interface's dipole. Melting eight pairs again in r²SCAN moved their mean barriers by up to 0.7 eV, and the standard errors leave that out.", "A stack has a gap if r²SCAN gives it over 0.3 eV at its one k-point. The others are averaged in, and the mean is unsound if they are the majority.", "By our own rule, a cell is partly crystallised if its cations' strongest Bragg peak is over half a perfect crystal's. Glassy ones have 0.15 to 0.4 of it, and some lie between.", "The hybrid's gaps of these glasses can miss those of real films by about 2 eV either way. Silica's is 9.9 eV against a measured 8.9 (Afanas'ev and Stesmans, 2000)."], "this_stack": {"electron_barrier_ev": 2.706, "hole_barrier_ev": 2.199, "r2scan_gap_at_one_k_point_ev": 1.444}, "mean_of_all_stacks": {"electron_barrier_ev": 2.655, "hole_barrier_ev": 2.249, "percent_with_a_gap": 100.0}, "partly_crystallised": false, "strongest_bragg_peak_of_the_cations": 0.241, "mean_atom_of_the_channel_faces": {"bonds_to_insulator_anions": 2.438, "bonds_to_insulator_cations": 0.25, "bonds_along_the_face": 0.0, "share_with_under_four_bonds": 0.0}, "largest_force_left_ev_angstrom": 0.078, "quench_ps": 13.8, "structure_from_learned_potential": {"lattice_angstrom": [[11.81, 0.0, 0.0], [0.0, 11.81, 0.0], [0.0, 0.0, 30.672]], "sites_fractional": [["In", 0.002, 0.0298, 0.4819], ["In", 0.2521, 0.2294, 0.4878], ["In", 0.0201, 0.5166, 0.4852], ["In", 0.255, 0.7653, 0.4786], ["In", 0.5117, 0.012, 0.4927], ["In", 0.7327, 0.2557, 0.4782], ["In", 0.4638, 0.4745, 0.4927], ["In", 0.7805, 0.7845, 0.4787], ["P", 0.1312, 0.3718, 0.4403], ["P", 0.3835, 0.1228, 0.4355], ["P", 0.125, 0.8918, 0.4332], ["P", 0.3778, 0.6203, 0.4359], ["P", 0.6159, 0.3928, 0.437], ["P", 0.87, 0.1377, 0.4327], ["P", 0.6257, 0.8836, 0.4367], ["P", 0.8806, 0.6268, 0.4355], ["In", 0.0059, 0.257, 0.3861], ["In", 0.2564, 0.0051, 0.3855], ["In", 0.0055, 0.7556, 0.3867], ["In", 0.2509, 0.4999, 0.3869], ["In", 0.5005, 0.2536, 0.3868], ["In", 0.7495, 0.0015, 0.385], ["In", 0.5038, 0.7494, 0.3875], ["In", 0.7527, 0.5063, 0.3866], ["P", 0.125, 0.125, 0.3369], ["P", 0.375, 0.375, 0.3369], ["P", 0.125, 0.625, 0.3369], ["P", 0.375, 0.875, 0.3369], ["P", 0.625, 0.125, 0.3369], ["P", 0.875, 0.375, 0.3369], ["P", 0.625, 0.625, 0.3369], ["P", 0.875, 0.875, 0.3369], ["In", 0.0, 0.0, 0.2888], ["In", 0.25, 0.25, 0.2888], ["In", 0.0, 0.5, 0.2888], ["In", 0.25, 0.75, 0.2888], ["In", 0.5, 0.0, 0.2888], ["In", 0.75, 0.25, 0.2888], ["In", 0.5, 0.5, 0.2888], ["In", 0.75, 0.75, 0.2888], ["P", 0.125, 0.375, 0.2406], ["P", 0.375, 0.125, 0.2406], ["P", 0.125, 0.875, 0.2406], ["P", 0.375, 0.625, 0.2406], ["P", 0.625, 0.375, 0.2406], ["P", 0.875, 0.125, 0.2406], ["P", 0.625, 0.875, 0.2406], ["P", 0.875, 0.625, 0.2406], ["In", 0.0, 0.25, 0.1925], ["In", 0.25, 0.0, 0.1925], ["In", 0.0, 0.75, 0.1925], ["In", 0.25, 0.5, 0.1925], ["In", 0.5, 0.25, 0.1925], ["In", 0.75, 0.0, 0.1925], ["In", 0.5, 0.75, 0.1925], ["In", 0.75, 0.5, 0.1925], ["P", 0.125, 0.125, 0.1444], ["P", 0.375, 0.375, 0.1444], ["P", 0.125, 0.625, 0.1444], ["P", 0.375, 0.875, 0.1444], ["P", 0.625, 0.125, 0.1444], ["P", 0.875, 0.375, 0.1444], ["P", 0.625, 0.625, 0.1444], ["P", 0.875, 0.875, 0.1444], ["In", 0.0029, 0.9989, 0.0988], ["In", 0.2506, 0.2515, 0.0962], ["In", 0.9997, 0.497, 0.0971], ["In", 0.256, 0.7477, 0.0965], ["In", 0.4958, 0.0009, 0.0973], ["In", 0.7504, 0.2541, 0.0969], ["In", 0.5022, 0.5057, 0.0927], ["In", 0.7532, 0.7404, 0.0955], ["P", 0.1295, 0.3809, 0.0494], ["P", 0.3739, 0.1242, 0.0479], ["P", 0.1291, 0.8783, 0.0523], ["P", 0.3791, 0.6369, 0.0432], ["P", 0.6421, 0.3839, 0.0461], ["P", 0.8952, 0.1371, 0.0515], ["P", 0.6193, 0.8681, 0.0507], ["P", 0.8704, 0.6061, 0.0436], ["In", 0.0324, 0.2436, 0.9977], ["In", 0.2389, 0.0118, 0.0008], ["In", 0.0179, 0.7275, 0.0112], ["In", 0.2411, 0.5131, 0.998], ["In", 0.5005, 0.2625, 0.0068], ["In", 0.7419, 0.0209, 0.0216], ["In", 0.4806, 0.7903, 0.9931], ["In", 0.8061, 0.4398, 0.9891], ["O", 0.8141, 0.6259, 0.8267], ["O", 0.4275, 0.0401, 0.6349], ["Hf", 0.6376, 0.8815, 0.7425], ["O", 0.3143, 0.1792, 0.7859], ["Hf", 0.8496, 0.6244, 0.5745], ["O", 0.9622, 0.7994, 0.6923], ["O", 0.5187, 0.523, 0.5549], ["O", 0.9983, 0.8397, 0.9591], ["O", 0.603, 0.8532, 0.6562], ["O", 0.7379, 0.9934, 0.6196], ["O", 0.7403, 0.2078, 0.904], ["O", 0.1248, 0.1966, 0.6506], ["Hf", 0.4533, 0.1616, 0.7351], ["O", 0.8906, 0.5789, 0.731], ["O", 0.7205, 0.4309, 0.7585], ["O", 0.3698, 0.2536, 0.6892], ["O", 0.4189, 0.7417, 0.6984], ["O", 0.4655, 0.7252, 0.933], ["Hf", 0.5649, 0.6847, 0.6714], ["O", 0.6795, 0.2936, 0.8314], ["Hf", 0.3443, 0.8869, 0.7289], ["O", 0.2699, 0.4507, 0.6657], ["Hf", 0.8833, 0.9195, 0.6581], ["O", 0.5255, 0.1429, 0.7955], ["O", 0.6059, 0.4947, 0.6803], ["O", 0.519, 0.3394, 0.7409], ["Hf", 0.6939, 0.3325, 0.7023], ["Hf", 0.6144, 0.3362, 0.8943], ["O", 0.0481, 0.1867, 0.7441], ["O", 0.5059, 0.9951, 0.718], ["Hf", 0.861, 0.0657, 0.7514], ["Hf", 0.9756, 0.2248, 0.6824], ["O", 0.2761, 0.7283, 0.7721], ["O", 0.0718, 0.7501, 0.796], ["O", 0.386, 0.5426, 0.7262], ["O", 0.3057, 0.2608, 0.6037], ["O", 0.8066, 0.2582, 0.5428], ["Hf", 0.6735, 0.1169, 0.8296], ["O", 0.8488, 0.149, 0.8168], ["Hf", 0.996, 0.8655, 0.5636], ["O", 0.8903, 0.4067, 0.8646], ["O", 0.6239, 0.1525, 0.5144], ["O", 0.117, 0.0663, 0.8302], ["Hf", 0.0408, 0.8911, 0.8315], ["O", 0.3555, 0.3698, 0.9882], ["Hf", 0.6703, 0.8345, 0.5877], ["O", 0.0044, 0.3943, 0.6638], ["O", 0.4799, 0.8303, 0.7691], ["Hf", 0.5821, 0.4086, 0.7985], ["O", 0.8417, 0.8107, 0.6036], ["O", 0.1917, 0.4376, 0.936], ["O", 0.6243, 0.4913, 0.8602], ["Hf", 0.7395, 0.099, 0.5636], ["Hf", 0.756, 0.6092, 0.7661], ["O", 0.5062, 0.3534, 0.6217], ["Hf", 0.9156, 0.9477, 0.9207], ["O", 0.9475, 0.0525, 0.6928], ["O", 0.2868, 0.7723, 0.8807], ["O", 0.9538, 0.1074, 0.9071], ["Hf", 0.4001, 0.1688, 0.8448], ["Hf", 0.4311, 0.417, 0.6823], ["O", 0.1294, 0.6438, 0.5021], ["O", 0.096, 0.9492, 0.8983], ["O", 0.6028, 0.1807, 0.6948], ["Hf", 0.4151, 0.8823, 0.8968], ["O", 0.1211, 0.573, 0.6308], ["O", 0.4821, 0.8283, 0.5806], ["O", 0.2931, 0.8908, 0.955], ["O", 0.8619, 0.5856, 0.6359], ["O", 0.1677, 0.8489, 0.5552], ["O", 0.4643, 0.3347, 0.8515], ["Hf", 0.0943, 0.79, 0.7322], ["O", 0.6055, 0.1541, 0.601], ["O", 0.924, 0.0519, 0.5491], ["Hf", 0.5142, 0.6284, 0.8819], ["O", 0.9388, 0.5684, 0.9187], ["Hf", 0.2707, 0.6338, 0.6729], ["Hf", 0.2852, 0.1322, 0.6491], ["Hf", 0.2068, 0.6725, 0.8328], ["Hf", 0.1583, 0.7956, 0.9274], ["Hf", 0.1717, 0.6437, 0.567], ["O", 0.3996, 0.3176, 0.5193], ["O", 0.1451, 0.5254, 0.8513], ["O", 0.2887, 0.7101, 0.6132], ["Hf", 0.7139, 0.8142, 0.8535], ["O", 0.4431, 0.5028, 0.9144], ["O", 0.7134, 0.4447, 0.9321], ["O", 0.2249, 0.4812, 0.5665], ["O", 0.7506, 0.3619, 0.641], ["O", 0.95, 0.4931, 0.5487], ["O", 0.6908, 0.6865, 0.8967], ["O", 0.8907, 0.8678, 0.8642], ["Hf", 0.7982, 0.5486, 0.8839], ["O", 0.1244, 0.1309, 0.5201], ["O", 0.329, 0.6739, 0.5334], ["O", 0.4112, 0.079, 0.5489], ["O", 0.4402, 0.5767, 0.6406], ["O", 0.1401, 0.1275, 0.9641], ["O", 0.9384, 0.3514, 0.9602], ["O", 0.1931, 0.9262, 0.7645], ["Hf", 0.0569, 0.1294, 0.5846], ["Hf", 0.4373, 0.6631, 0.5801], ["O", 0.6297, 0.1324, 0.9909], ["Hf", 0.1715, 0.0964, 0.7682], ["O", 0.2814, 0.2265, 0.8905], ["O", 0.0515, 0.3053, 0.5787], ["O", 0.504, 0.2781, 0.9386], ["Hf", 0.1361, 0.1264, 0.8939], ["O", 0.1249, 0.6288, 0.7124], ["O", 0.3602, 0.9012, 0.5054], ["Hf", 0.0512, 0.4528, 0.8965], ["O", 0.6667, 0.9519, 0.5412], ["O", 0.2159, 0.043, 0.5986], ["O", 0.5183, 0.9481, 0.9446], ["O", 0.3901, 0.6178, 0.8329], ["O", 0.7327, 0.7206, 0.5398], ["Hf", 0.8779, 0.3544, 0.5877], ["O", 0.704, 0.9814, 0.8736], ["O", 0.0054, 0.6996, 0.573], ["O", 0.9055, 0.1952, 0.6209], ["O", 0.6681, 0.7123, 0.7207], ["O", 0.2979, 0.0596, 0.7143], ["O", 0.5381, 0.8096, 0.8591], ["O", 0.1548, 0.6675, 0.9731], ["O", 0.0846, 0.7448, 0.8731], ["O", 0.5799, 0.5781, 0.786], ["O", 0.2247, 0.816, 0.6902], ["O", 0.7062, 0.0123, 0.78], ["O", 0.7151, 0.791, 0.7907], ["Hf", 0.635, 0.0647, 0.9306], ["Hf", 0.8866, 0.2389, 0.8701], ["O", 0.8258, 0.2325, 0.7201], ["O", 0.3476, 0.0172, 0.8681], ["O", 0.7763, 0.9745, 0.9563], ["Hf", 0.59, 0.0412, 0.6542], ["Hf", 0.6225, 0.4746, 0.6109], ["O", 0.9259, 0.866, 0.5039], ["Hf", 0.4555, 0.2321, 0.5727], ["Hf", 0.1698, 0.3951, 0.6151], ["Hf", 0.3514, 0.3679, 0.9228], ["O", 0.5487, 0.1329, 0.8783], ["O", 0.9642, 0.9503, 0.777], ["O", 0.0581, 0.2765, 0.8815], ["O", 0.0084, 0.9682, 0.6168], ["Hf", 0.433, 0.6613, 0.7703], ["O", 0.6283, 0.6599, 0.6106], ["O", 0.7603, 0.962, 0.7062], ["Hf", 0.9844, 0.5616, 0.678], ["Hf", 0.3288, 0.9309, 0.5675], ["O", 0.7515, 0.4758, 0.5701]]}, "structure_after_r2scan": {"lattice_angstrom": [[11.81, 0.0, 0.0], [0.0, 11.81, 0.0], [0.0, 0.0, 30.672]], "sites_fractional": [["In", 0.9971, 0.0211, 0.4795], ["In", 0.2513, 0.2145, 0.489], ["In", 0.013, 0.5049, 0.4834], ["In", 0.2479, 0.7505, 0.471], ["In", 0.5068, 0.0057, 0.4909], ["In", 0.7327, 0.251, 0.4759], ["In", 0.4569, 0.4512, 0.4928], ["In", 0.7686, 0.7765, 0.4755], ["P", 0.1312, 0.3621, 0.4404], ["P", 0.3812, 0.1183, 0.4341], ["P", 0.1186, 0.8856, 0.4308], ["P", 0.3796, 0.607, 0.4355], ["P", 0.6118, 0.3873, 0.4363], ["P", 0.8691, 0.1339, 0.4305], ["P", 0.6179, 0.8795, 0.4343], ["P", 0.8758, 0.6199, 0.4344], ["In", 0.0049, 0.254, 0.3857], ["In", 0.253, 0.0013, 0.3855], ["In", 0.9991, 0.7498, 0.3862], ["In", 0.2463, 0.4937, 0.3872], ["In", 0.4974, 0.2499, 0.3866], ["In", 0.7465, 0.9981, 0.3849], ["In", 0.4992, 0.744, 0.3871], ["In", 0.7482, 0.502, 0.3861], ["P", 0.125, 0.125, 0.3369], ["P", 0.375, 0.375, 0.3369], ["P", 0.125, 0.625, 0.3369], ["P", 0.375, 0.875, 0.3369], ["P", 0.625, 0.125, 0.3369], ["P", 0.875, 0.375, 0.3369], ["P", 0.625, 0.625, 0.3369], ["P", 0.875, 0.875, 0.3369], ["In", 0.0, 0.0, 0.2888], ["In", 0.25, 0.25, 0.2888], ["In", 0.0, 0.5, 0.2888], ["In", 0.25, 0.75, 0.2888], ["In", 0.5, 0.0, 0.2888], ["In", 0.75, 0.25, 0.2888], ["In", 0.5, 0.5, 0.2888], ["In", 0.75, 0.75, 0.2888], ["P", 0.125, 0.375, 0.2406], ["P", 0.375, 0.125, 0.2406], ["P", 0.125, 0.875, 0.2406], ["P", 0.375, 0.625, 0.2406], ["P", 0.625, 0.375, 0.2406], ["P", 0.875, 0.125, 0.2406], ["P", 0.625, 0.875, 0.2406], ["P", 0.875, 0.625, 0.2406], ["In", 0.0, 0.25, 0.1925], ["In", 0.25, 0.0, 0.1925], ["In", 0.0, 0.75, 0.1925], ["In", 0.25, 0.5, 0.1925], ["In", 0.5, 0.25, 0.1925], ["In", 0.75, 0.0, 0.1925], ["In", 0.5, 0.75, 0.1925], ["In", 0.75, 0.5, 0.1925], ["P", 0.125, 0.125, 0.1444], ["P", 0.375, 0.375, 0.1444], ["P", 0.125, 0.625, 0.1444], ["P", 0.375, 0.875, 0.1444], ["P", 0.625, 0.125, 0.1444], ["P", 0.875, 0.375, 0.1444], ["P", 0.625, 0.625, 0.1444], ["P", 0.875, 0.875, 0.1444], ["In", 0.0007, 0.001, 0.0983], ["In", 0.2492, 0.252, 0.0958], ["In", 0.9972, 0.498, 0.0965], ["In", 0.256, 0.7481, 0.0961], ["In", 0.495, 0.0006, 0.0964], ["In", 0.7464, 0.2587, 0.0951], ["In", 0.5027, 0.5054, 0.0916], ["In", 0.7521, 0.7413, 0.0955], ["P", 0.1253, 0.3803, 0.0482], ["P", 0.3711, 0.1244, 0.0466], ["P", 0.1298, 0.8815, 0.0514], ["P", 0.3773, 0.6376, 0.0412], ["P", 0.6441, 0.3919, 0.0422], ["P", 0.8902, 0.1363, 0.0493], ["P", 0.6191, 0.8661, 0.0488], ["P", 0.8675, 0.607, 0.0422], ["In", 0.0255, 0.2435, 0.9966], ["In", 0.2348, 0.0142, 0.9979], ["In", 0.015, 0.7329, 0.0124], ["In", 0.2346, 0.5145, 0.997], ["In", 0.4989, 0.266, 0.0069], ["In", 0.7368, 0.0209, 0.018], ["In", 0.4877, 0.7852, 0.99], ["In", 0.8135, 0.4591, 0.979], ["O", 0.8052, 0.6099, 0.821], ["O", 0.4285, 0.0766, 0.6334], ["Hf", 0.6212, 0.8765, 0.7428], ["O", 0.2996, 0.1722, 0.7812], ["Hf", 0.8311, 0.6115, 0.5695], ["O", 0.9486, 0.7944, 0.6906], ["O", 0.4999, 0.5164, 0.5531], ["O", 0.9845, 0.8403, 0.9588], ["O", 0.5828, 0.8472, 0.6495], ["O", 0.7293, 0.9833, 0.6159], ["O", 0.7221, 0.201, 0.9006], ["O", 0.1033, 0.1714, 0.6483], ["Hf", 0.4389, 0.1551, 0.7309], ["O", 0.8708, 0.5725, 0.7248], ["O", 0.7065, 0.4248, 0.7558], ["O", 0.3473, 0.2511, 0.6886], ["O", 0.4051, 0.7341, 0.6968], ["O", 0.4491, 0.7117, 0.9322], ["Hf", 0.5524, 0.681, 0.6692], ["O", 0.6662, 0.2931, 0.8298], ["Hf", 0.3279, 0.8788, 0.7278], ["O", 0.2548, 0.4479, 0.6602], ["Hf", 0.8679, 0.9121, 0.6562], ["O", 0.513, 0.1397, 0.791], ["O", 0.5916, 0.4918, 0.678], ["O", 0.5051, 0.3343, 0.737], ["Hf", 0.6792, 0.3278, 0.7004], ["Hf", 0.5904, 0.3353, 0.8915], ["O", 0.033, 0.1767, 0.7406], ["O", 0.4917, 0.9863, 0.7143], ["Hf", 0.8427, 0.0629, 0.7499], ["Hf", 0.959, 0.2151, 0.6797], ["O", 0.2552, 0.7194, 0.7705], ["O", 0.0519, 0.7464, 0.7946], ["O", 0.3642, 0.5368, 0.7237], ["O", 0.2843, 0.2536, 0.602], ["O", 0.8017, 0.2506, 0.5404], ["Hf", 0.6568, 0.1156, 0.8276], ["O", 0.8327, 0.1464, 0.8148], ["Hf", 0.97, 0.8576, 0.5604], ["O", 0.8791, 0.4038, 0.8621], ["O", 0.629, 0.1375, 0.5084], ["O", 0.1033, 0.063, 0.8279], ["Hf", 0.0195, 0.8885, 0.83], ["O", 0.3472, 0.3667, 0.9879], ["Hf", 0.655, 0.8268, 0.5843], ["O", 0.9861, 0.3823, 0.6608], ["O", 0.4634, 0.8216, 0.767], ["Hf", 0.5651, 0.4025, 0.7953], ["O", 0.8279, 0.7986, 0.6008], ["O", 0.1823, 0.4327, 0.9345], ["O", 0.61, 0.4906, 0.8553], ["Hf", 0.7355, 0.0909, 0.56], ["Hf", 0.7397, 0.6019, 0.7621], ["O", 0.4904, 0.3455, 0.6214], ["Hf", 0.9018, 0.9475, 0.9203], ["O", 0.9256, 0.044, 0.6909], ["O", 0.2694, 0.7636, 0.8793], ["O", 0.9377, 0.1081, 0.9057], ["Hf", 0.3843, 0.1639, 0.8398], ["Hf", 0.4129, 0.4111, 0.6806], ["O", 0.1264, 0.6307, 0.4974], ["O", 0.0765, 0.9483, 0.8953], ["O", 0.5916, 0.1755, 0.6931], ["Hf", 0.3967, 0.8753, 0.8943], ["O", 0.1001, 0.5663, 0.624], ["O", 0.4692, 0.8205, 0.574], ["O", 0.2725, 0.8996, 0.9476], ["O", 0.8504, 0.5687, 0.6302], ["O", 0.1414, 0.8405, 0.5522], ["O", 0.4489, 0.3312, 0.843], ["Hf", 0.0796, 0.7781, 0.7305], ["O", 0.606, 0.1498, 0.5978], ["O", 0.9167, 0.042, 0.5456], ["Hf", 0.4978, 0.6188, 0.8803], ["O", 0.9097, 0.5574, 0.9219], ["Hf", 0.2584, 0.6293, 0.6709], ["Hf", 0.2667, 0.1242, 0.648], ["Hf", 0.1846, 0.6667, 0.8324], ["Hf", 0.142, 0.7961, 0.9259], ["Hf", 0.1535, 0.6476, 0.5633], ["O", 0.3973, 0.2962, 0.5215], ["O", 0.1207, 0.5237, 0.8526], ["O", 0.2729, 0.7057, 0.6115], ["Hf", 0.6907, 0.8148, 0.853], ["O", 0.4448, 0.4754, 0.9107], ["O", 0.7001, 0.4346, 0.9273], ["O", 0.2239, 0.4864, 0.5613], ["O", 0.735, 0.3551, 0.639], ["O", 0.9331, 0.4784, 0.5444], ["O", 0.6761, 0.6807, 0.8935], ["O", 0.8682, 0.8705, 0.8639], ["Hf", 0.7796, 0.5422, 0.8786], ["O", 0.1194, 0.1192, 0.5188], ["O", 0.3112, 0.6983, 0.5333], ["O", 0.4051, 0.0599, 0.5466], ["O", 0.4256, 0.5732, 0.6388], ["O", 0.131, 0.1277, 0.9612], ["O", 0.9407, 0.3505, 0.9551], ["O", 0.1746, 0.9197, 0.7611], ["Hf", 0.0488, 0.1178, 0.5834], ["Hf", 0.4209, 0.6556, 0.5779], ["O", 0.6181, 0.1289, 0.9901], ["Hf", 0.1558, 0.089, 0.766], ["O", 0.2706, 0.215, 0.8885], ["O", 0.0429, 0.2964, 0.577], ["O", 0.4906, 0.2593, 0.9375], ["Hf", 0.1177, 0.125, 0.8921], ["O", 0.1087, 0.6191, 0.7079], ["O", 0.3399, 0.8999, 0.4961], ["Hf", 0.0321, 0.4442, 0.8986], ["O", 0.6581, 0.9429, 0.538], ["O", 0.213, 0.0278, 0.5967], ["O", 0.5029, 0.9406, 0.9417], ["O", 0.3725, 0.6075, 0.8318], ["O", 0.7168, 0.7117, 0.5356], ["Hf", 0.8664, 0.3476, 0.5868], ["O", 0.6699, 0.9786, 0.8702], ["O", 0.983, 0.688, 0.5617], ["O", 0.8905, 0.1857, 0.6173], ["O", 0.6598, 0.7145, 0.7167], ["O", 0.2842, 0.049, 0.7107], ["O", 0.5165, 0.795, 0.8566], ["O", 0.1431, 0.6662, 0.9704], ["O", 0.0651, 0.7451, 0.8717], ["O", 0.562, 0.5717, 0.7795], ["O", 0.211, 0.807, 0.6887], ["O", 0.6919, 0.0071, 0.7784], ["O", 0.6977, 0.7843, 0.7909], ["Hf", 0.6112, 0.0701, 0.929], ["Hf", 0.8684, 0.237, 0.8682], ["O", 0.8104, 0.2262, 0.7177], ["O", 0.348, 0.0036, 0.8582], ["O", 0.7569, 0.9769, 0.9512], ["Hf", 0.5887, 0.0366, 0.6531], ["Hf", 0.6073, 0.4663, 0.6094], ["O", 0.9114, 0.8626, 0.4987], ["Hf", 0.4441, 0.2073, 0.578], ["Hf", 0.164, 0.3949, 0.6074], ["Hf", 0.3355, 0.3546, 0.9242], ["O", 0.5311, 0.1397, 0.8744], ["O", 0.9445, 0.9474, 0.7757], ["O", 0.0445, 0.2745, 0.8779], ["O", 0.9916, 0.9589, 0.6143], ["Hf", 0.4125, 0.6528, 0.7692], ["O", 0.6122, 0.6515, 0.6076], ["O", 0.7341, 0.9593, 0.7018], ["Hf", 0.9705, 0.5486, 0.6737], ["Hf", 0.3103, 0.9081, 0.5583], ["O", 0.7328, 0.4636, 0.5665]]}, "definitions": "The barrier for holes is the channel's valence edge less the insulator's, and that for electrons is the insulator's conduction edge less the channel's. By our own rule, the glass's valence edge passes over one filled level for every 20 anions, which in oxides usually puts it 0.2 to 0.7 eV under the highest, and with nitrogen can put it further. Its conduction edge passes over up to as many empty levels that are spread over fewer than ten atoms.", "run_times": ["r²SCAN and HSE06 on the channel's crystal in our DFT code (8 atoms): 28 s on 16 vCPUs (AMD EPYC).", "melt, quench and vibrations of the glass with PET-MAD, 6 runs (99 atoms): 858 to 1,550 s each on 4 vCPUs (AMD EPYC, Intel Xeon).", "r²SCAN relaxation of the glass in our DFT code, 6 runs (99 atoms): 121 to 575 s each on 16 vCPUs (AMD EPYC, Intel Xeon).", "levels of the glass in our DFT code, once with HSE06 and twice with dielectric-dependent PBE0, 6 runs (99 atoms): 457 to 883 s each on 16 vCPUs (AMD EPYC, Intel Xeon).", "melt and quench of the insulator on the channel with PET-MAD, 10 runs (238 atoms): 680 to 1,506 s each on 16 vCPUs (AMD EPYC, Intel Xeon).", "r²SCAN relaxation of the stack in our DFT code, 10 runs (238 atoms): 224 to 832 s each on 16 vCPUs (AMD EPYC, Intel Xeon)."]}